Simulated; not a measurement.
{"formula": "Co5Al4Si", "space_group": "P4/mmm", "property": "relaxed structure and formation energy", "method": {"name": "r²SCAN", "program": "dft", "known_error": "On magnetic metals in our tests, it missed measured formation enthalpies by 0.08 eV per atom and volumes by 2% on average. Its competing phases and elements may have used one too. Put on one zero, their energies agreed within 0.13 meV per atom in nine of ten, but about one magnetic run in fifty ended in another state."}, "notes": ["A learned potential took the relaxation's first steps, and DFT finished it. No distortion of lower symmetry was looked for, except any that an order of spins or orbitals brings, so the crystal may be unstable against one.", "The hull is built from a list of measured and predicted phases of these elements, in the same method. Most of those were relaxed by a learned potential and then loosely by DFT, which in a few left the potential's cell as it was.", "In our tests the cohesive energies of 22 transition metals missed by 0.4 eV per atom on average, and a compound carries its elements' errors in proportion.", "The states at the Fermi level are averaged over about 0.1 eV.", "A label such as Co1 counts that element's sites, in the structure's order.", "The formation energy is relative to ferromagnetic fcc Co (lower in r²SCAN than its usual form), fcc Al and diamond Si.", "Our list of phases has no other structure of this formula, so none was compared.", "r²SCAN puts the magnetic metals Cr, Fe and Co too low in energy beside many of their compounds, so one that has been made can seem unstable, most of all where that element is among its competing phases. In our tests, the formation energies of CoSb, Co₂P, Zr₂Co, HfCo₂, FeGe, FeSi and Cr₃Si lay about 0.1 to 0.2 eV per atom above measured ones, but those of Pt's alloys with Cr or Fe (CrPt₃, FePt, FePt₃ and Fe₃Pt) lay about as far below.", "r²SCAN can give a metal moments that are too large, or that the real one lacks, and can choose the wrong order."], "caution": "Some of these results are doubtful; see the notes after them.", "values": {"formation_energy_eV_per_atom": -0.521, "energy_above_hull_meV_per_atom": 15, "cohesive_energy_eV_per_atom": 4.79, "band_gap_eV": 0.0, "states_at_fermi_level_per_eV_per_atom": 0.31, "unenhanced_sommerfeld_coefficient_mJ_per_K2_per_mol_of_atoms": 0.74, "density_g_per_cm3": 6.42, "volume_Å3_per_atom": 11.13, "magnetic_order": "ferromagnetic", "kind_of_order_is_decided_in_this_method": false, "net_moment_μB_per_formula_unit": 1.7, "dimensions_of_bonding": 3, "is_polar": false, "nearest_neighbours_Å": {"Co–Si": 2.37, "Co–Al": 2.44}, "neighbours": {"Co1": "8 Al at 2.45 Å and 6 Co (4 at 2.81 and 2 at 2.86 Å)", "Co2": "8 Al at 2.44 Å and 6 Co (4 at 2.81, 1 at 2.86 and 1 at 2.92 Å)", "Co3": "4 Si at 2.37 Å, 4 Al at 2.49 Å and 5 Co (1 at 2.60 and 4 at 2.81 Å)", "Al1": "8 Co (4 at 2.44 and 4 at 2.45 Å) and 6 Al (4 at 2.81, 1 at 2.84 and 1 at 2.87 Å)", "Al2": "8 Co (4 at 2.44 and 4 at 2.49 Å), 1 Si at 2.80 Å and 5 Al (4 at 2.81 and 1 at 2.84 Å)", "Si": "8 Co at 2.37 Å, 2 Al at 2.80 Å and 4 Si at 2.81 Å"}, "lowest_mixture_of_other_formulas": [{"formula": "Co6Al5Si", "space_group": "Cmmm", "share_of_atoms": 0.9, "formation_energy_eV_per_atom": -0.538, "structure_is_from": "Alexandria"}, {"formula": "Co2AlSi", "space_group": "Fm-3m", "share_of_atoms": 0.1, "formation_energy_eV_per_atom": -0.517, "structure_is_by_analogy": true}], "energy_above_that_mixture_meV_per_atom": 15}, "structure": {"cell": {"a": 2.806, "c": 14.143}, "sites": [["Co", "1a", 0, 0, 0], ["Co", "2g", 0, 0, 0.202], ["Co", "2g", 0, 0, 0.4081], ["Al", "2h", 0.5, 0.5, 0.1015], ["Al", "2h", 0.5, 0.5, 0.3022], ["Si", "1d", 0.5, 0.5, 0.5]], "relaxed_in": "r²SCAN", "before_relaxation": {"source": "a calculated one from the Alexandria database", "space_group": "P4/mmm", "cell": {"a": 2.831, "c": 14.273}, "sites": [["Co", "1a", 0, 0, 0], ["Co", "2g", 0, 0, 0.2025], ["Co", "2g", 0, 0, 0.4084], ["Al", "2h", 0.5, 0.5, 0.1011], ["Al", "2h", 0.5, 0.5, 0.302], ["Si", "1d", 0.5, 0.5, 0.5]]}}, "notes_on_the_results": {"notes": ["The relaxed crystal is itself among the listed phases, one from Alexandria.", "The magnetic order is undecided, since the lowest states are too close to rank with confidence."]}, "run_times": {"relaxation_and_ground_state": ["The learned potential PET-OMat, first guess at the structure, which DFT may not use (10 atoms): 8 s on 4 vCPUs (Intel Xeon).", "r²SCAN single point, 14 runs: from 9 s (10 atoms, 392 k-points, light settings) to 58 s (10 atoms, 1,024 k-points, spin-polarised) on 4 vCPUs, summing to 6.2 min.", "r²SCAN single point, 8 runs (spin-polarised): from 9 s (20 atoms, 196 k-points, light settings) to 40 s (40 atoms, 128 k-points, light settings) on 16 vCPUs (AMD EPYC), summing to 2.5 min.", "r²SCAN single point (40 atoms, 256 k-points, spin-polarised): 5 s on one H100 GPU.", "r²SCAN relaxation (10 atoms, 507 k-points, spin-polarised, 6 steps): 25 s on 4 vCPUs (AMD EPYC 9R45).", "r²SCAN relaxation, 8 runs (spin-polarised): from 10 s (10 atoms, 507 k-points, 2 steps) to 36 s (10 atoms, 1,024 k-points, 7 steps) on 16 vCPUs (AMD EPYC), summing to 2.9 min.", "r²SCAN single point, 9 runs (spin-polarised, light settings): from 37 s (20 atoms, 200 k-points) to 4.5 min (10 atoms, 392 k-points) on 4 vCPUs, summing to 14 min.", "r²SCAN single point, 6 runs (20 atoms, spin-polarised, light settings): from 12 s to 2.5 min (both of those: 200 k-points) on 16 vCPUs (AMD EPYC), summing to 9.1 min.", "r²SCAN single point (20 atoms, 196 k-points, spin-polarised, light settings): 6 s on one H100 GPU.", "r²SCAN single point, with its SCF unconverged, 2 runs (20 atoms, 200 k-points, spin-polarised, light settings): 6.4 to 6.9 min each on 4 vCPUs (Intel Xeon).", "r²SCAN single point with band energies (10 atoms, 1,024 k-points, bands at 213 k-points, spin-polarised): 54 s on 4 vCPUs (Intel Xeon 6975P-C).", "Together these used 6.2 vCPU-hours and 12 s of an H100."]}}